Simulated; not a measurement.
{"formula": "Li3PaBr2Cl6", "space_group": "C2/m", "property": "refractive index and optical absorption", "method": {"name": "r²SCAN+rVV10 by independent particles, moved to HSE06's gap, without excitons, local fields, phonons or spin–orbit coupling", "program": "dft", "known_error": "In our tests on 54 crystals with direct gaps over 1.2 eV, it missed the refractive index measured below the gap by 3% on average, while Abbe numbers were about a quarter too high, and absorption near the edge was often only half the measured."}, "notes": ["If p, d or f levels of Pa form a band edge, spin–orbit coupling mixes them, which can brighten a weak or forbidden transition, though not one that parity forbids, and can shrink the spread between polarisations. r²SCAN+rVV10 misplaces the f levels of Pa, so the transitions from or to them are unreliable.", "The onsets share the error of HSE06's gap. In our three tests on gaps that end in an empty f level, HSE06 without spin–orbit coupling lay 0 to 1.1 eV above the measured optical gap.", "Coordinates of k are in the reciprocal axes of the conventional cell.", "The remaining notes are on the crystal's structure and ground state.", "Few compounds of Pa have been made, so a missing competing phase is likelier than usual.", "Where empty 5f levels set the gap, that in r²SCAN+rVV10 can be far narrower than a hybrid functional's, and we haven't tested it against measurement.", "With spin–orbit coupling a gap in r²SCAN+rVV10 is usually too narrow, so it needn't be nearer the real one than the gap without."], "caution": "Some of these results are doubtful; see the notes after them.", "values": {"refractive_index_at_long_wavelengths": 1.86, "electronic_permittivity": 3.46, "refractive_index_at_589_nm": 1.94, "refractive_index_at_589_nm_by_polarisation": {"at 31° from c": 1.9, "along b": 1.95, "at 37° from a": 1.95}, "birefringence_at_long_wavelengths": 0.043, "birefringence_at_589_nm": 0.051, "abbe_number": null, "onset_of_direct_absorption_at_1_per_μm_eV": 2.66, "onset_above_band_gap_eV": 0.04, "onset_of_direct_absorption_at_10_per_μm_eV": 3.41, "direct_absorption_at_589_nm_per_μm": 0, "efficiency_of_an_ideal_solar_cell_0.5_μm_thick_by_direct_absorption_percent": 8.5}, "structure": {"cell": {"a": 13.299, "b": 7.505, "c": 5.943, "beta": 95.52}, "sites": [["Li", "2a", 0, 0, 0], ["Li", "4f", 0.25, 0.25, 0.5], ["Pa", "2d", 0, 0.5, 0.5], ["Br", "4i", 0.1642, 0, 0.2561], ["Cl", "4i", 0.3484, 0, 0.7371], ["Cl", "8j", 0.0876, 0.2593, 0.7508]], "relaxed_in": "r²SCAN+rVV10", "starting_structure": "a calculated one from the Alexandria database"}, "ground_state": {"method": "r²SCAN+rVV10", "program": "dft", "energy_above_hull_meV_per_atom": 61, "magnetic_order": "none"}, "notes_on_the_results": {"notes": ["Every transition is moved up by 1.21 eV, which makes the least direct gap 2.61 eV, as in HSE06. That is also its band gap.", "The transition across r²SCAN+rVV10's least direct gap, at the zone-boundary point k = (0, 0, 0.5), is forbidden or nearly so: its Kane energy 2|p|²/m is under 0.01 eV. No transition at that point up to 3.0 eV higher has a mean Kane energy of 1 eV.", "Some polarisation reaches 1 per μm at 2.65 eV, and at 2.98 eV all of them do, a spread of 0.33 eV. The first polarisation lies at 14° from a and the last along c, 73° apart. In between, the strongest absorption falls back to 0.53 per μm, at 2.86 eV.", "Up to 10 eV, the mean ε₂, smoothed by 0.1 eV, has 6 peaks, of which the lowest in energy and the most prominent are 0.74 at 3.1 eV, 1.9 at 5.0 eV, 3.0 at 7.3 eV and 3.2 at 8.6 eV.", "The mean index rises by 0.1024 from 656 to 486 nm, for an Abbe number of 9.1, which doesn't count, since the crystal absorbs at or near those wavelengths.", "Sunlight (AM1.5G) offers 4.9 mA/cm² above the band gap of 2.61 eV, of which a film 500 nm thick on a mirror, with no reflection at its front, absorbs 4.0. With only the radiative loss of a perfect absorber with that gap, a film's efficiency would be 8.5%.", "Spin–orbit coupling, which is left out, narrows the least direct gap by 0.24 eV, and may move the onsets by as much."]}, "run_times": {"this_property": ["HSE06 single point with band energies (12 atoms, 50 k-points, bands at 4 k-points): 1.7 min on 16 vCPUs (Intel Xeon).", "r²SCAN+rVV10 single point with independent-particle optics (12 atoms, 60 k-points, 106 bands, k·p interpolation between the k-points): 96 s on 4 vCPUs (Intel Xeon).", "r²SCAN+rVV10 single point with independent-particle optics (12 atoms, 60 k-points, 1 k-point for the optics, 31 empty bands): 46 s on 4 vCPUs (Intel Xeon).", "Together these used 36 vCPU-minutes."]}}